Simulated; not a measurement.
{"formula": "NiTa3S6", "space_group": "P6_322", "property": "surface energy and work function", "of": {"face": "(1 0 -1 0)", "termination": "NiTa2S4, with Ta2S4 at 1.66 Å beneath it as cut"}, "method": {"name": "r²SCAN on a slab", "program": "dft", "known_error": "In our r²SCAN tests on four faces of Fe and Ni, work functions were 0.25 to 1.0 eV too low, and Fe's mean surface energy matched measurement; other magnets' are untested."}, "notes": ["Those differ slightly, which adds to the error of any difference between the runs, and can by itself fail a check.", "The slab was started in the crystal's magnetic order, and no other was tried at the face.", "The surface stress is rough: in our test on one face of a metal, it went from 0.8 to 1.9 N/m with the mesh and the thickness.", "The moments are sizes, for each element's outermost atoms, however deep those lie. Each is within a sphere whose radius is about 0.4 of its atom's shortest bond, so a change in that bond at the face changes the value by that alone.", "The cut breaks 11.5 Ta–S (2.46 to 2.50 Å), 11.5 Ta–Ta (3.33 Å) and 5.8 Ni–S (2.41 Å) bonds per nm², for the two new faces together.", "The slab is bare and stoichiometric. A learned potential (PET-OMat) chose its cut and starting positions, from which r²SCAN relaxed it. A reconstruction may have been missed, and no other thickness was tried.", "The values leave out spin–orbit coupling.", "The remaining notes are on the crystal's structure and ground state.", "Without a U, r²SCAN can turn an insulating sulfide or selenide with moments into a metal, as r²SCAN did GaV₄S₈ in our tests, though most such metals had no gap in HSE06 either.", "r²SCAN can give a metal moments that are too large, or that the real one lacks, and can choose the wrong order."], "structure": {"cell": {"a": 5.768, "c": 12.02}, "sites": [["Ni", "2c", "1/3", "2/3", 0.25], ["Ta", "2a", 0, 0, 0], ["Ta", "4f", "1/3", "2/3", 0.5028], ["S", "12i", -0.0005, 0.3324, 0.8703]], "relaxed_in": "r²SCAN", "starting_structure": "a calculated one from the Materials Cloud three-dimensional crystals database, as copied in the data set Massive Atomic Diversity", "slab": {"atoms": 60, "thickness_A": 15.0, "surface_cell": {"a": 5.77, "b": 12.02, "gamma": 90.0}}}, "values": {"surface_energy_J_per_m2": 1.47, "work_function_eV": 4.55, "tensile_surface_stress_averaged_over_directions_N_per_m": -0.1, "outer_atoms_move_out_from_slab_middle_A": {"S": 0.1, "Ni": -0.46, "Ta": -0.31}, "moment_within_spheres_of_topmost_atoms_μB": {"Ni": 0.62}, "their_moment_within_spheres_in_the_crystal_μB": {"Ni": 1.19}}, "ground_state": {"method": "r²SCAN", "program": "dft", "energy_above_hull_meV_per_atom": 0, "magnetic_order": "antiferromagnetic"}, "notes_on_the_results": {"notes": ["Another cut of this face gives 1.39 J/m²."]}, "run_times": {"this_property": ["The learned potential PET-OMat, first guess at the structure, which DFT may not use (20 atoms): 11 s on 4 vCPUs (AMD EPYC).", "The learned potential PET-OMat, screening and relaxations of candidate slabs, 4 runs: from 57 s (at most 96 atoms, 1 face) to 7.5 min (at most 150 atoms, 5 faces) on 16 vCPUs, summing to 12 min.", "r²SCAN relaxation in a fixed cell (20 atoms, 49 k-points, spin-polarised, cell with vacuum, 4 steps): 2.3 min on 4 vCPUs (Intel Xeon Platinum 8488C).", "r²SCAN relaxation in a fixed cell (40 atoms, 28 k-points, spin-polarised, cell with vacuum, 5 steps): 8 s on one H100 GPU.", "r²SCAN relaxation in a fixed cell, 4 runs (60 atoms, 21 k-points, spin-polarised, cell with vacuum): from 4.0 min (6 steps) to 7.5 min (7 steps) on 16 vCPUs (AMD EPYC), summing to 24 min.", "r²SCAN single point, 6 runs (spin-polarised): from 40 s (20 atoms, 600 k-points) to 4.9 min (20 atoms, 750 k-points) on 16 vCPUs (AMD EPYC), summing to 17 min.", "r²SCAN single point, 2 runs (60 atoms, 50 k-points, spin-polarised, cell with vacuum): 5.0 to 24 min each on 32 vCPUs.", "r²SCAN single point, 2 runs (spin-polarised): 29 min (40 atoms, 360 k-points) and 68 min (60 atoms, 50 k-points, cell with vacuum) on 16 vCPUs (AMD EPYC).", "Together these used 55 vCPU-hours and 8 s of an H100.", "These runs were for 6 cuts of its faces together."]}}